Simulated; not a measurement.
{"formula": "BaAg2ZnF8", "space_group": "P-1", "property": "Bader charges", "method": {"name": "r²SCAN, with Bader's analysis of the density", "program": "our DFT code", "known_error": "In our tests on over 100 crystals, our DFT code's and VASP's mean charges of an element differed by 0.01 e in the median, and by about 0.3 e at most, in perchlorates, where our DFT code's match a calculation with all the electrons."}, "notes": ["A Bader charge is not an oxidation state: in a salt it's usually smaller, and in an alloy it also counts how the atoms share the space.", "Our own script averages the atoms' charges, and gives any maximum of the density on a bond between two like atoms of a non-metal or metalloid to those atoms.", "The remaining notes are on the crystal's structure and ground state.", "r²SCAN can choose the wrong magnetic order, or give one to a crystal that really has none."], "caution": "The crystal's structure or ground state is in some doubt; see the notes after the results.", "values": {"mean_charges_e": {"Ag": 1.24, "Ba": 1.74, "Zn": 1.55, "F": -0.72}, "mean_basin_volumes_Å3": {"Ag": 16.9, "Ba": 24.5, "Zn": 8.8, "F": 14.3}}, "structure": {"cell": {"a": 4.574, "b": 5.212, "c": 7.721, "alpha": 84.26, "beta": 91.31, "gamma": 87.13}, "sites": [["Ag", "2i", 0.4709, 0.4885, 0.2841], ["Ba", "1a", 0, 0, 0], ["Zn", "1b", 0, 0, 0.5], ["F", "2i", 0.1296, 0.7657, 0.3152], ["F", "2i", 0.1587, 0.7692, 0.7221], ["F", "2i", 0.3369, 0.2309, 0.4859], ["F", "2i", 0.4532, 0.2685, 0.9402]], "relaxed_in": "r²SCAN", "starting_structure": "a calculated one from the Alexandria database"}, "ground_state": {"method": "r²SCAN", "program": "our DFT code", "energy_above_hull_meV_per_atom": 62, "magnetic_order": "antiferromagnetic"}, "notes_on_the_results": {"notes": ["The remaining notes are on the crystal's structure and ground state.", "Without a U, the gap in r²SCAN of a compound with moments on an open d shell can be several times too narrow."]}, "run_times": {"this_property": ["Our DFT code, r²SCAN single point with Bader charges (24 atoms, 112 k-points, spin-polarised): 42 s on 16 vCPUs (AMD EPYC)."]}}